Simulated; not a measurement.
{"material": "amorphous SiO₂/largely crystalline HfO₂ with an oxide layer of 75% Rb and 25% Y", "family": "dipole layers between amorphous silica and largely crystalline hafnia", "design": {"dopant": "Rb", "codopant": "Y", "share": 25}, "added_cations_1e14_per_cm2": {"Rb": 5.44, "Y": 1.81}, "method": "Learned potentials made this structure. NEP89 quenched the two films, and PET-MAD relaxed them, and then, with every mass set to 25 u, melted the middle of the stack at 5000 K, held it at 3200 K for 4.5 ps, cooled it to 1400 K in 9 ps and then to 100 K, and relaxed it. r²SCAN at 500 eV (PAW, Γ point, dipole correction) then relaxed it for up to 12 steps, towards 0.12 eV/Å. Atoms tagged 0 stayed where the potentials put them, and those tagged 2 moved as one body. The undoped stacks' and crystalline oxides' values were calculated beforehand in the DFT code, with the same PAW files. A threshold shift is the vacuum step of a blank, which is the same stack with a layer of HfO₂, less this stack's.", "check_against_measurements": "This method missed its check: for six elements, differences between mean shifts were 0.32 V off, where 0.25 was allowed and predicting no change gives 0.44. That supports a large change's direction, and not its size. The other quantities are unchecked. No measured shift was compared for Rb. Measured with Y alone, in other stacks: −0.14 V for 0.1 nm of its oxide, and −0.22 V for 0.7 nm (Zheng et al., IEEE Transactions on Electron Devices, 2022).", "limits": "There is no silicon channel, gate metal or fixed charge, and the layer was put at the interface by hand. The potentials have no explicit long-range electrostatics. PET-MAD's energies favour large dipoles more than r²SCAN's do, so it probably exaggerates differences between layers. The slab's free faces can set its gap. The melt's height is fixed by an assumed volume for each oxide, which the added thickness mostly repeats.", "note": "This is one small glass. Its step scatters from glass to glass by 0.6 to 1.2 V, depending on the layer, so only the mean of many is a prediction. A state's shares are as the DFT code divides it among the atoms, and another division would give other shares.", "zero_of_the_shifts": "The blank only adds HfO₂ to HfO₂, which should shift nothing, yet its vacuum step lies 0.26 ± 0.05 V from that of the stack with no layer, for an unknown cause. So the zero of these shifts is unsure by about that much, and those from the blank were mostly more negative than the measured ones.", "threshold_shift_of_all_cells_V": {"mean": -1.668, "standard_error": 0.107, "cells": 122, "mean_from_the_stack_with_no_layer": -1.406}, "r2SCAN": {"vacuum_step_hafnia_less_silica_eV": 0.305, "slab_gap_eV": 3.024, "highest_filled_state_shares": {"O": 0.89, "Si": 0.0, "Hf": 0.0, "Rb": 0.03, "Y": 0.08}, "lowest_empty_state_shares": {"O": 0.68, "Si": 0.24, "Hf": 0.01, "Rb": 0.07, "Y": 0.0}, "threshold_shift_V": -1.98, "largest_force_left_eV_per_angstrom": 0.081, "dopants": {"Rb": {"effective_coordination_number": 5.39, "oxygen_bond_angstrom": 2.946, "share_of_its_oxygens_on_Si": 0.46, "share_of_its_oxygens_on_Hf": 0.5}, "Y": {"effective_coordination_number": 4.43, "oxygen_bond_angstrom": 2.22, "share_of_its_oxygens_on_Si": 0.33, "share_of_its_oxygens_on_Hf": 0.56}}, "Si_O_Si_bridges": 46, "oxygens_on_one_Si": 4, "O_O_bonds": 0}, "structure_from_the_learned_potentials": {"cell_angstrom": [10.5, 10.5, 30.0], "elements": "O O O Si O O O Si Si Si O O O O Si O O O O O O O O O O Si Si O O O Si Si O Si O O Si O O O Si Si Si O Si O O Si O O O O O O O O Si O Si O O Si Si O Si O Si Si O Si O O O Hf O O Hf O O Hf O O O Hf O O Hf Hf Hf O O Hf Hf O O O Hf Hf O O O O O O O Hf O Hf Hf Hf O O O O O O O Hf O O Hf O O Hf O Hf O O O Hf Hf O Hf O O O O O O O O Hf Hf O Rb Rb Rb Rb O Y O Rb O O Rb O O Y", "tags": "10011101101011011000001010011010111000100000101001110010001011000011011122122111111212222111221121222212211112121222111122112111111121211222212111111111111111", "positions_angstrom": [[6.787, 1.249, 12.055], [8.244, 7.063, 5.438], [1.873, 1.411, 7.257], [3.504, 5.336, 11.175], [2.839, 7.066, 14.873], [2.412, 6.215, 10.397], [1.326, 9.439, 7.526], [6.424, 6.336, 10.86], [9.674, 2.649, 9.835], [7.905, 9.722, 8.734], [5.784, 3.012, 10.299], [9.821, 8.393, 6.716], [9.243, 10.484, 11.966], [10.46, 1.557, 13.721], [4.308, 3.884, 6.646], [1.52, 0.177, 12.102], [5.026, 5.522, 10.71], [9.495, 9.501, 9.063], [7.973, 9.884, 5.523], [5.726, 4.216, 5.923], [7.394, 2.097, 5.79], [3.8, 10.243, 7.752], [7.628, 3.676, 12.137], [7.485, 3.846, 7.84], [7.374, 5.892, 9.62], [7.238, 3.66, 6.227], [0.405, 1.994, 7.007], [0.117, 2.158, 11.063], [7.11, 6.118, 12.307], [1.698, 5.361, 7.993], [5.428, 8.746, 12.109], [2.68, 9.256, 8.374], [3.304, 3.778, 10.766], [2.596, 9.603, 11.539], [8.205, 2.052, 10.137], [7.784, 0.582, 7.853], [1.443, 4.853, 6.463], [3.001, 4.612, 5.952], [5.666, 4.419, 13.825], [8.394, 4.509, 5.448], [8.338, 4.94, 8.698], [3.43, 1.327, 7.647], [1.965, 6.646, 8.932], [0.536, 7.417, 8.989], [7.642, 10.4, 11.691], [4.382, 4.26, 8.25], [9.436, 4.254, 9.7], [0.031, 8.687, 8.119], [7.431, 8.528, 7.695], [2.384, 9.543, 9.951], [4.221, 9.854, 11.788], [6.821, 9.371, 12.659], [0.649, 3.451, 6.37], [0.347, 5.81, 5.659], [7.246, 9.935, 10.177], [4.195, 2.248, 6.559], [9.213, 5.822, 5.974], [9.158, 5.789, 7.601], [7.138, 4.761, 13.291], [9.852, 1.128, 6.126], [4.763, 7.824, 13.265], [0.059, 1.009, 12.266], [8.248, 0.815, 6.299], [3.086, 7.684, 8.314], [8.273, 8.459, 6.28], [10.147, 2.132, 8.402], [3.228, 7.262, 13.365], [4.372, 3.31, 9.589], [3.798, 1.894, 9.119], [7.064, 2.567, 11.15], [2.296, 8.245, 12.427], [5.828, 7.856, 10.812], [9.16, 1.094, 22.286], [5.237, 9.93, 22.987], [7.432, 2.764, 20.345], [3.963, 2.788, 24.184], [5.436, 6.251, 22.674], [9.868, 7.951, 18.799], [9.491, 8.004, 21.85], [3.53, 4.187, 20.099], [9.912, 2.4, 19.671], [1.758, 6.79, 20.865], [7.229, 7.781, 18.492], [2.856, 7.813, 23.931], [9.929, 5.076, 18.056], [1.068, 4.464, 22.491], [5.33, 2.717, 22.644], [7.79, 1.051, 23.822], [0.399, 6.46, 22.474], [2.378, 2.553, 20.174], [4.926, 0.871, 18.527], [8.541, 1.044, 20.163], [2.616, 4.466, 23.794], [3.417, 9.768, 24.379], [9.026, 3.875, 22.011], [7.136, 7.014, 21.678], [10.498, 2.662, 22.751], [6.181, 9.683, 18.876], [6.036, 8.199, 23.476], [6.885, 6.038, 24.172], [3.822, 4.371, 22.149], [6.351, 4.436, 22.267], [2.96, 3.644, 15.237], [8.75, 9.572, 23.785], [1.162, 8.408, 23.021], [0.825, 6.303, 19.047], [10.168, 10.002, 17.117], [8.615, 8.715, 17.195], [6.155, 2.58, 18.825], [8.011, 7.672, 23.346], [7.424, 5.613, 19.486], [9.159, 2.72, 24.304], [2.305, 0.456, 18.271], [1.485, 2.796, 24.356], [1.587, 6.222, 24.235], [1.14, 0.805, 22.816], [2.266, 9.697, 20.498], [8.382, 7.387, 20.142], [8.254, 4.743, 14.446], [4.715, 8.087, 18.574], [10.248, 9.901, 22.223], [3.89, 7.841, 22.273], [10.231, 10.296, 20.289], [3.429, 0.871, 20.0], [6.174, 0.108, 24.562], [5.704, 6.237, 18.614], [9.879, 5.849, 20.543], [4.895, 2.558, 20.518], [7.721, 9.501, 20.268], [3.418, 8.038, 20.221], [8.893, 4.131, 19.68], [7.433, 0.905, 18.555], [7.922, 4.364, 23.669], [4.594, 6.18, 20.413], [6.453, 0.989, 22.258], [6.888, 9.636, 16.849], [7.67, 3.545, 17.811], [6.684, 2.803, 24.152], [9.315, 6.097, 23.682], [3.84, 0.991, 22.308], [4.041, 6.079, 24.193], [0.926, 9.664, 18.737], [2.716, 1.187, 23.955], [1.986, 7.946, 18.498], [0.241, 8.866, 14.45], [0.56, 4.267, 13.687], [3.886, 9.487, 16.342], [1.291, 2.802, 17.357], [5.97, 5.88, 16.667], [8.156, 5.355, 16.542], [8.954, 7.333, 15.941], [8.291, 1.5, 15.734], [4.901, 9.663, 20.639], [2.279, 5.029, 18.769], [3.944, 2.13, 13.242], [4.923, 4.247, 18.553], [3.229, 5.728, 12.719], [4.23, 5.153, 15.341]]}, "structure_after_r2SCAN": {"cell_angstrom": [10.5, 10.5, 30.0], "elements": "O O O Si O O O Si Si Si O O O O Si O O O O O O O O O O Si Si O O O Si Si O Si O O Si O O O Si Si Si O Si O O Si O O O O O O O O Si O Si O O Si Si O Si O Si Si O Si O O O Hf O O Hf O O Hf O O O Hf O O Hf Hf Hf O O Hf Hf O O O Hf Hf O O O O O O O Hf O Hf Hf Hf O O O O O O O Hf O O Hf O O Hf O Hf O O O Hf Hf O Hf O O O O O O O O Hf Hf O Rb Rb Rb Rb O Y O Rb O O Rb O O Y", "tags": "10011101101011011000001010011010111000100000101001110010001011000011011122122111111212222111221121222212211112121222111122112111111121211222212111111111111111", "positions_angstrom": [[6.78, 1.242, 12.052], [8.244, 7.063, 5.438], [1.873, 1.411, 7.257], [3.479, 5.334, 11.17], [2.784, 7.074, 14.858], [2.381, 6.2, 10.39], [1.326, 9.439, 7.526], [6.366, 6.37, 10.8], [9.666, 2.661, 9.834], [7.905, 9.722, 8.734], [5.768, 3.013, 10.309], [9.821, 8.393, 6.716], [9.232, 10.506, 11.945], [10.454, 1.633, 13.674], [4.308, 3.884, 6.646], [1.493, 0.169, 12.09], [4.981, 5.535, 10.646], [9.495, 9.501, 9.063], [7.973, 9.884, 5.523], [5.726, 4.216, 5.923], [7.394, 2.097, 5.79], [3.8, 10.243, 7.752], [7.509, 3.698, 12.209], [7.485, 3.846, 7.84], [7.351, 5.899, 9.587], [7.238, 3.66, 6.227], [0.405, 1.994, 7.007], [0.13, 2.155, 11.022], [7.02, 6.163, 12.249], [1.698, 5.361, 7.993], [5.395, 8.745, 12.088], [2.68, 9.256, 8.374], [3.285, 3.776, 10.759], [2.581, 9.601, 11.545], [8.187, 2.114, 10.155], [7.784, 0.582, 7.853], [1.443, 4.853, 6.463], [3.001, 4.612, 5.952], [5.663, 4.548, 13.991], [8.394, 4.509, 5.448], [8.338, 4.94, 8.698], [3.43, 1.327, 7.647], [1.965, 6.646, 8.932], [0.536, 7.417, 8.989], [7.632, 10.394, 11.695], [4.382, 4.26, 8.25], [9.445, 4.272, 9.692], [0.031, 8.687, 8.119], [7.431, 8.528, 7.695], [2.382, 9.546, 9.946], [4.198, 9.877, 11.8], [6.805, 9.341, 12.622], [0.649, 3.451, 6.37], [0.347, 5.81, 5.659], [7.247, 9.95, 10.166], [4.195, 2.248, 6.559], [9.213, 5.822, 5.974], [9.158, 5.789, 7.601], [7.074, 4.875, 13.308], [9.852, 1.128, 6.126], [4.738, 7.799, 13.216], [0.048, 1.029, 12.247], [8.248, 0.815, 6.299], [3.086, 7.684, 8.314], [8.273, 8.459, 6.28], [10.147, 2.132, 8.402], [3.211, 7.241, 13.36], [4.364, 3.312, 9.599], [3.798, 1.894, 9.119], [7.04, 2.584, 11.186], [2.288, 8.234, 12.406], [5.764, 7.889, 10.745], [8.825, 1.732, 21.967], [4.901, 10.569, 22.668], [7.08, 3.4, 20.026], [3.627, 3.426, 23.865], [5.1, 6.889, 22.355], [9.539, 8.545, 18.476], [9.16, 8.647, 21.534], [3.196, 4.826, 19.766], [9.574, 3.033, 19.411], [1.453, 7.386, 20.537], [6.895, 8.459, 18.232], [2.521, 8.452, 23.611], [9.624, 5.649, 17.809], [0.733, 5.102, 22.172], [4.994, 3.356, 22.325], [7.454, 1.689, 23.503], [0.063, 7.098, 22.155], [2.041, 3.187, 19.874], [4.578, 1.498, 18.21], [8.186, 1.675, 19.883], [2.28, 5.105, 23.474], [3.082, 10.407, 24.06], [8.686, 4.511, 21.686], [6.805, 7.634, 21.353], [10.162, 3.3, 22.432], [5.844, 10.328, 18.595], [5.7, 8.838, 23.156], [6.549, 6.677, 23.852], [3.487, 5.009, 21.829], [6.015, 5.075, 21.948], [2.87, 3.706, 15.202], [8.415, 10.21, 23.465], [0.826, 9.047, 22.702], [0.511, 6.914, 18.746], [9.818, 10.6, 16.833], [8.254, 9.322, 16.869], [5.819, 3.2, 18.488], [7.676, 8.311, 23.026], [7.131, 6.246, 19.142], [8.823, 3.359, 23.984], [1.962, 1.046, 17.973], [1.15, 3.435, 24.037], [1.251, 6.86, 23.916], [0.805, 1.443, 22.496], [1.916, 10.302, 20.192], [8.07, 8.032, 19.85], [8.29, 4.997, 14.344], [4.392, 8.724, 18.265], [9.912, 10.539, 21.903], [3.554, 8.479, 21.953], [9.876, 10.923, 19.963], [3.077, 1.495, 19.684], [5.838, 0.746, 24.242], [5.424, 6.904, 18.299], [9.555, 6.486, 20.257], [4.556, 3.248, 20.16], [7.37, 10.154, 20.006], [3.088, 8.659, 19.908], [8.563, 4.76, 19.459], [7.083, 1.531, 18.264], [7.587, 5.003, 23.35], [4.262, 6.779, 20.06], [6.118, 1.628, 21.938], [6.533, 10.25, 16.524], [7.308, 4.13, 17.472], [6.348, 3.442, 23.833], [8.979, 6.735, 23.362], [3.504, 1.63, 21.989], [3.706, 6.717, 23.874], [0.577, 10.26, 18.44], [2.38, 1.825, 23.636], [1.655, 8.552, 18.158], [0.332, 9.02, 14.54], [0.578, 4.328, 13.678], [3.627, 10.018, 16.034], [0.857, 3.337, 17.165], [5.814, 6.556, 16.399], [7.935, 5.914, 16.313], [8.646, 7.923, 15.652], [8.102, 2.09, 15.494], [4.546, 10.306, 20.317], [1.95, 5.635, 18.405], [3.989, 2.254, 13.345], [4.543, 4.878, 18.064], [3.201, 5.719, 12.7], [4.108, 5.22, 15.588]]}, "run_times": ["melt and quench of 2 cells with the learned potential PET-MAD, 64 runs (158 atoms): 3,027 to 5,849 s each on 4 vCPUs (AMD EPYC).", "r²SCAN relaxation, 123 runs (158 atoms): 144 to 1,060 s each on 16 vCPUs (AMD EPYC, Intel Xeon).", "HSE06 single point, 4 runs (158 atoms): 428 to 952 s each on 16 vCPUs (AMD EPYC, Intel Xeon)."]}